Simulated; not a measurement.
{"formula": "Fe3Cr2Ti(PO4)6", "space_group": "P1", "property": "magnetic ground state among collinear orders", "method": {"name": "r²SCAN+U (U = 2.5 eV on Fe, 1 eV on Cr and 1.4 eV on Ti)", "program": "dft", "known_error": "On oxides and halides with a U in our tests, it told rightly whether a magnet has a net moment or is an antiferromagnet in 158 of 184, missed measured ordered moments by 0.3 μB on average, and gave an order to 10 of 11 that really have none. Its competing phases and elements may have used any of our builds. Put on one zero, their energies agreed within 0.13 meV per atom in nine of ten, but about one magnetic run in fifty ended in another state."}, "notes": ["The moments are spins alone, and a site's is that within a sphere whose radius is about 0.4 of its atom's shortest bond.", "A label such as Fe1 counts that element's sites, in the structure's order.", "In our tests on oxides, the gap in r²SCAN with a U missed measured ones by 0.5 eV on average, and was about as often too wide as too narrow.", "With a U, an order of the d orbitals can distort a crystal far more than it really does."], "caution": "Some of these results are doubtful; see the notes after them.", "values": {"magnetic_order": "ferrimagnetic", "kind_of_order_is_decided_in_this_method": false, "net_moment_μB_per_formula_unit": 2.0, "magnetisation_T": 0.054, "site_moments_μB": {"Fe1": -3.98, "Fe2": -3.98, "Fe3": 3.98, "Cr1": 2.53, "Cr2": 3.2, "O9": -0.1, "O24": -0.1, "O4": -0.09, "O2": -0.04, "O11": -0.05, "O7": -0.05, "O17": 0.08, "O13": 0.08, "O8": 0.08, "O1": -0.08, "O5": -0.08, "O21": -0.08, "O3": -0.05, "O22": -0.05, "O18": -0.04, "O10": 0.04, "O15": 0.03, "O6": 0.04}, "list_of_orders": [{"order": "spins opposed in all of the Cr2–Fe1 pairs at 2.94 Å, all of the Cr1–Fe3 pairs at 3.00 Å, all of the Cr1–Fe2 pairs at 3.03 Å and none of the Cr2–Fe2 pairs at 4.92 Å", "energy_meV_per_magnetic_atom": -16.1}, {"order": "spins opposed in all of the Cr2–Fe1 pairs at 2.94 Å, all of the Cr1–Fe3 pairs at 3.00 Å, all of the Cr1–Fe2 pairs at 3.03 Å and all of the Cr2–Fe2 pairs at 4.92 Å", "energy_meV_per_magnetic_atom": -16.0}, {"order": "the ground state's order (spins opposed in all of the Cr2–Fe1 pairs at 2.94 Å, none of the Cr1–Fe3 pairs at 3.00 Å, all of the Cr1–Fe2 pairs at 3.03 Å and all of the Cr2–Fe2 pairs at 4.92 Å)", "energy_meV_per_magnetic_atom": -15.7}, {"order": "Cr opposed to Fe (spins opposed in all of the Cr2–Fe1 pairs at 2.94 Å, all of the Cr1–Fe3 pairs at 3.00 Å, all of the Cr1–Fe2 pairs at 3.03 Å and all of the Cr2–Fe2 pairs at 4.92 Å)", "energy_meV_per_magnetic_atom": -11.1}, {"order": "parallel spins", "energy_meV_per_magnetic_atom": 0}]}, "structure": {"cell": {"a": 8.323, "b": 8.405, "c": 8.508, "alpha": 60.75, "beta": 61.08, "gamma": 61.5}, "sites": [["Fe", "1a", 0, 0, 0], ["Fe", "1a", 0.2135, 0.2085, 0.2046], ["Fe", "1a", 0.5019, 0.5012, 0.5048], ["Cr", "1a", 0.3578, 0.3558, 0.3557], ["Cr", "1a", 0.8569, 0.8568, 0.8577], ["Ti", "1a", 0.7154, 0.7107, 0.7107], ["P", "1a", 0.1114, 0.8003, 0.3899], ["P", "1a", 0.3092, 0.603, 0.905], ["P", "1a", 0.4044, 0.1047, 0.8054], ["P", "1a", 0.6007, 0.9094, 0.3184], ["P", "1a", 0.8127, 0.4006, 0.1041], ["P", "1a", 0.9026, 0.3092, 0.6045], ["O", "1a", 0.0404, 0.8366, 0.2396], ["O", "1a", 0.1021, 0.3116, 0.4471], ["O", "1a", 0.1076, 0.7552, 0.9244], ["O", "1a", 0.1731, 0.9631, 0.35], ["O", "1a", 0.2522, 0.0266, 0.8507], ["O", "1a", 0.278, 0.6036, 0.4004], ["O", "1a", 0.3096, 0.4423, 0.1033], ["O", "1a", 0.3543, 0.53, 0.7524], ["O", "1a", 0.3664, 0.1712, 0.9605], ["O", "1a", 0.4105, 0.2671, 0.6064], ["O", "1a", 0.4355, 0.1057, 0.3163], ["O", "1a", 0.4693, 0.6798, 0.852], ["O", "1a", 0.5304, 0.7507, 0.3643], ["O", "1a", 0.6106, 0.9519, 0.7816], ["O", "1a", 0.6122, 0.4052, 0.2637], ["O", "1a", 0.6718, 0.8616, 0.4772], ["O", "1a", 0.7516, 0.3456, 0.5301], ["O", "1a", 0.7524, 0.935, 0.1217], ["O", "1a", 0.7899, 0.6037, 0.9466], ["O", "1a", 0.8389, 0.4707, 0.6793], ["O", "1a", 0.8667, 0.2477, 0.0277], ["O", "1a", 0.9211, 0.1106, 0.7611], ["O", "1a", 0.9585, 0.771, 0.5906], ["O", "1a", 0.9669, 0.3705, 0.1715]], "relaxed_in": "r²SCAN+U (U = 2.5 eV on Fe, 1 eV on Cr and 1.4 eV on Ti)", "starting_structure": "a calculated one from the Materials Project"}, "ground_state": {"method": "r²SCAN+U", "program": "dft", "energy_above_hull_meV_per_atom": 62}, "notes_on_the_results": {"notes": ["By their coarse meshes of k-points, the list's energies can be several meV off.", "The crystal's relaxation began in space group R3 with 36 atoms in the primitive cell, and didn't keep that symmetry.", "The magnetic order is undecided, since the lowest states are too close to rank with confidence. One of them has a net moment of 6.0 μB per formula unit, and the values are for another. Spins are opposed in all of the Cr2–Fe1 pairs at 2.92 Å and in none of the Cr1–Fe3 pairs at 2.99 Å.", "No state is clearly lower than this one, of those found from 43 collinear starts. The list's distances and energies, per Fe or Cr atom, are from rougher runs with fewer k-points, on the structure relaxed from parallel spins. With the two compared states relaxed and with the full k-points, this state lies 16.4 meV per Fe or Cr atom below parallel spins. The order that is lowest in the list has no final run to set against this one, so the pattern of the opposed spins is in doubt. The list leaves out further states, from −15.7 up.", "The electrons with a U may settle in several states, and this is the lowest that a search found in this cell. The orbitals with a U have less symmetry than the starting structure, and the atoms were free to follow. A run that starts from free atoms' orbitals, with high parallel spins, ends instead in a metal. That lies 3 meV per atom above the lowest state that a search of the orbitals finds, with both on a starting guess that a learned potential had relaxed and DFT hadn't."]}}